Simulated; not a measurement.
{"formula": "Ca5V3O12Cl", "space_group": "P6_3/m", "property": "relaxed structure and formation energy", "method": {"name": "r²SCAN", "program": "dft", "known_error": "On oxides and halides in our tests, it missed measured formation enthalpies by 0.07 eV per atom and volumes by 1% on average. Its competing phases and elements may have used any of our builds. Put on one zero, their energies agreed within 0.13 meV per atom in nine of ten, but about one magnetic run in fifty ended in another state."}, "notes": ["A learned potential took the relaxation's first steps, and DFT finished it. No distortion of lower symmetry was looked for, except any that an order of spins or orbitals brings, so the crystal may be unstable against one.", "The hull is built from a list of measured and predicted phases of these elements, in the same method. Most of those were relaxed by a learned potential and then loosely by DFT, which in a few left the potential's cell as it was.", "In our tests the cohesive energies of 22 transition metals missed by 0.4 eV per atom on average, and a compound carries its elements' errors in proportion.", "A label such as Ca1 counts that element's sites, in the structure's order.", "The formation energy is relative to fcc Ca, bcc V, O₂ molecules and Cl₂ molecules.", "Our list of phases has no other structure of this formula, so none was compared.", "In our tests on thirteen oxides of pentavalent V, the gap in r²SCAN was from 13% narrower than the measured one to 30% wider, and more often wider."], "values": {"formation_energy_eV_per_atom": -3.112, "energy_above_hull_meV_per_atom": 0, "cohesive_energy_eV_per_atom": 5.96, "band_gap_eV": 4.24, "gap_is_direct": false, "least_direct_gap_eV": 4.31, "density_g_per_cm3": 3.22, "volume_Å3_per_atom": 14.27, "magnetic_order": "none", "dimensions_of_bonding": 3, "is_polar": false, "nearest_neighbours_Å": {"V–O": 1.69, "Ca–O": 2.33, "Ca–Cl": 3.07}, "neighbours": {"Ca1": "9 O (3 at 2.36, 3 at 2.42 and 3 at 2.95 Å)", "Ca2": "5 O (3 at 2.33 and 2 at 2.46 Å) and 2 Cl at 3.07 Å", "V": "4 O (1 at 1.69, 2 at 1.71 and 1 at 1.73 Å) [VO₄ tetrahedron, angles 104 to 114°]", "O1": "1 V at 1.69 Å and 2 Ca at 2.36 Å", "O2": "1 V at 1.73 Å and 3 Ca (1 at 2.33 and 2 at 2.42 Å)", "O3": "1 V at 1.71 Å and 3 Ca (1 at 2.33, 1 at 2.46 and 1 at 2.95 Å)", "Cl": "6 Ca at 3.07 Å"}, "shortest_distances_of_other_pairs_Å": {"Ca–V": 3.09, "Ca–Ca": 3.28, "V–V": 3.94}, "lowest_mixture_of_other_formulas": [{"formula": "Ca10V6O25", "space_group": "P-6", "share_of_atoms": 0.488, "formation_energy_eV_per_atom": -3.093, "structure_is_from": "the Materials Project"}, {"formula": "Ca2VO4Cl", "space_group": "Pbcm", "share_of_atoms": 0.381, "formation_energy_eV_per_atom": -3.08, "structure_is_from": "the Materials Project"}, {"formula": "Ca2V2O7", "space_group": "P-1", "share_of_atoms": 0.131, "formation_energy_eV_per_atom": -3.016, "structure_is_from": "the Materials Project"}], "energy_above_that_mixture_meV_per_atom": -34}, "structure": {"cell": {"a": 10.186, "c": 6.669}, "sites": [["Ca", "4f", "1/3", "2/3", 0.0043], ["Ca", "6h", 0.2689, 0.0354, 0.25], ["V", "6h", 0.416, 0.3847, 0.25], ["O", "6h", 0.1551, 0.6392, 0.25], ["O", "6h", 0.5314, 0.1432, 0.25], ["O", "12i", 0.0856, 0.3513, 0.5484], ["Cl", "2b", 0, 0, 0]], "relaxed_in": "r²SCAN", "before_relaxation": {"source": "a calculated one from the Materials Project", "space_group": "P6_3/m", "cell": {"a": 10.193, "c": 6.696}, "sites": [["Ca", "4f", "1/3", "2/3", 0.0043], ["Ca", "6h", 0.2676, 0.0336, 0.25], ["V", "6h", 0.4158, 0.384, 0.25], ["O", "6h", 0.1558, 0.6404, 0.25], ["O", "6h", 0.531, 0.1433, 0.25], ["O", "12i", 0.087, 0.3513, 0.5481], ["Cl", "2b", 0, 0, 0]]}}, "notes_on_the_results": {"notes": ["Through its 9 O, Ca1 shares faces with 2 Ca, edges with 3 Ca and 3 V, and corners with 3 Ca and 3 V. Through its 5 O and 2 Cl, Ca2 shares edges with 8 Ca and 1 V, and corners with 4 Ca and 3 V. Through its 4 O, V shares edges with 3 Ca, and corners with 5 Ca.", "The relaxed crystal is itself among the listed phases, one from the Materials Project, and the Materials Project or the COD lists a sample in its space group.", "No moments survive from a start with parallel spins.", "The band gap is indirect, from M to a point near k = (0, 0, 0.31). The least direct gap lies at Γ. Here k is in the reciprocal axes of the conventional cell."]}, "run_times": {"relaxation_and_ground_state": ["The learned potential PET-OMat, first guess at the structure, which DFT may not use (42 atoms): 8 s on 4 vCPUs (Intel Xeon).", "r²SCAN single point, 2 runs (42 atoms): 12 s (96 k-points) and 19 s (36 k-points, spin-polarised) on 16 vCPUs (AMD EPYC).", "r²SCAN relaxation (42 atoms, 36 k-points, 6 steps): 18 s on 16 vCPUs (AMD EPYC).", "r²SCAN single point with band energies, 2 runs (42 atoms, 36 k-points): 15 s (bands at 17 k-points) and 19 s (bands at 29 k-points) on 16 vCPUs (AMD EPYC).", "Together these used 23 vCPU-minutes."]}}